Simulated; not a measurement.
{"formula": "CaFe2(SeO3)4", "space_group": "P1", "property": "refractive index and optical absorption", "method": {"name": "r²SCAN+U by independent particles, moved to HSE06's gap, without excitons, local fields, phonons or spin–orbit coupling", "program": "dft", "known_error": "We have no test on magnets, and in our tests on 54 other crystals with direct gaps over 1.2 eV, it missed the refractive index measured below the gap by 3% on average."}, "notes": ["In a magnet one shift for all transitions is crude, and those within an ion's own shell, which colour many such crystals, are missing.", "The onsets share the error of HSE06's gap. In our tests on 44 magnetic insulators of 3d metals, HSE06 missed the measured gap, mostly an edge of absorption, by 0.7 eV on average, and was usually too wide.", "The remaining notes are on the crystal's structure and ground state.", "In our tests on oxides, the gap in r²SCAN with a U missed measured ones by 0.5 eV on average, and was about as often too wide as too narrow.", "r²SCAN+U can choose the wrong magnetic order, or give one to a crystal that really has none."], "values": {"refractive_index_at_long_wavelengths": 1.97, "electronic_permittivity": 3.87, "refractive_index_at_589_nm": 2.03, "refractive_index_at_589_nm_by_polarisation": {"at 26° from b": 1.93, "at 13° from c": 2.05, "at 14° from a": 2.1}, "birefringence_at_long_wavelengths": 0.154, "birefringence_at_589_nm": 0.174, "abbe_number": 19, "onset_of_direct_absorption_at_1_per_μm_eV": 3.41, "onset_above_band_gap_eV": 0.09, "onset_of_direct_absorption_at_10_per_μm_eV": 3.88, "direct_absorption_at_589_nm_per_μm": 0, "efficiency_of_an_ideal_solar_cell_0.5_μm_thick_by_direct_absorption_percent": 1.7}, "structure": {"cell": {"a": 5.213, "b": 6.705, "c": 7.518, "alpha": 93.88, "beta": 92.56, "gamma": 96.55}, "sites": [["Ca", "1a", -0.0124, -0.0005, 0.0009], ["Fe", "1a", 0.1003, 0.9895, 0.4758], ["Fe", "1a", 0.5905, 0.4881, 0.9711], ["Se", "1a", 0.0781, 0.4379, 0.7191], ["Se", "1a", 0.1125, 0.5389, 0.2294], ["Se", "1a", 0.5899, 0.7921, 0.6473], ["Se", "1a", 0.6021, 0.1822, 0.2952], ["O", "1a", 0.0913, 0.6977, 0.4108], ["O", "1a", 0.1013, 0.2808, 0.5359], ["O", "1a", 0.2294, 0.3231, 0.888], ["O", "1a", 0.2975, 0.0606, 0.2493], ["O", "1a", 0.4257, 0.992, 0.621], ["O", "1a", 0.4315, 0.5866, 0.1888], ["O", "1a", 0.5329, 0.7515, 0.8661], ["O", "1a", 0.6799, 0.2347, 0.0812], ["O", "1a", 0.7587, 0.3866, 0.7574], ["O", "1a", 0.7855, 0.9879, 0.3039], ["O", "1a", 0.8975, 0.9163, 0.6898], ["O", "1a", 0.9526, 0.6508, 0.0624]], "relaxed_in": "r²SCAN+U (U = 2.5 eV on Fe)", "starting_structure": "a guess, made by putting other elements into another crystal's structure, and relaxing or resizing it with learned potentials"}, "ground_state": {"method": "r²SCAN+U", "program": "dft", "energy_above_hull_meV_per_atom": 4, "magnetic_order": "antiferromagnetic"}, "notes_on_the_results": {"notes": ["Every transition is moved up by 0.94 eV, which makes the least direct gap 3.33 eV, as in HSE06. That is also its band gap, to within 0.02 eV.", "The transition across r²SCAN+U's least direct gap is forbidden or nearly so: its Kane energy 2|p|²/m is under 0.01 eV. The first transition at that point whose mean Kane energy is 1 eV or more lies 2.57 eV higher.", "Some polarisation reaches 1 per μm at 3.38 eV, and at 3.66 eV all of them do, a spread of 0.27 eV. The first polarisation lies at 41° from a and the last nearly perpendicular to the ac plane, 76° apart.", "Up to 10 eV, the mean ε₂, smoothed, has peaks of 2.0 at 4.8 eV, 4.0 at 7.4 eV and 3.7 at 9.1 eV."]}, "run_times": {"this_property": ["HSE06 single point with band energies (38 atoms, 18 k-points, bands at 6 k-points, spin-polarised): 2.0 min on 32 vCPUs (AMD EPYC).", "r²SCAN+U single point with independent-particle optics, 2 runs (38 atoms, 84 k-points, spin-polarised): 3.0 min (1 k-point for the optics, 84 empty bands) and 1.7 h (142 empty bands) on 16 vCPUs (AMD EPYC).", "Together these used 30 vCPU-hours."]}}